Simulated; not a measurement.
{"formula": "Li2EuGeSeS3", "space_group": "Cm", "property": "magnetic ordering temperature, exchange couplings and magnons", "method": {"name": "r²SCAN+U (U = 5.4 eV on Eu) linear response, with a classical Monte Carlo", "program": "The DFT code and UppASD 6.0.2", "known_error": "It gave 0.5 to 2.9 times the measured one, and came within a quarter for none."}, "notes": ["These values belong to the calculated collinear order, which may well not be the real one, and another order would have others.", "The spins are turned slightly, with all the electrons free to relax, and the energy is mapped on E = −Σ J e·e over pairs of unit vectors, so a positive J favours parallel spins.", "The magnons are from linear spin-wave theory without anisotropy.", "The Curie–Weiss temperature is much rougher than an ordering temperature, and can have the wrong sign where couplings compete.", "A coupling's neighbours are the number of such pairs that an atom of its first site has, on average.", "With the same couplings, quantum spins S would have mean-field and Curie–Weiss temperatures (S + 1)/S times as large as these classical ones.", "The model leaves out the spins' dipolar energy, which matters where they order at a few kelvin.", "With a U the couplings and magnons may still be too strong. Classical spins order too low, which can hide that in the temperature.", "The remaining notes are on the crystal's structure and ground state.", "r²SCAN can make the volume of a compound of divalent Eu 5% too small.", "r²SCAN puts europium's filled 4f states too high, so the real gap may be much wider than r²SCAN's.", "r²SCAN can choose the wrong magnetic order, or give one to a crystal that really has none."], "caution": "The crystal's structure or ground state is in some doubt; see the notes after the results.", "values": {"neel_temperature_K": 5.2, "mean_field_temperature_K": 7.1, "curie_weiss_temperature_K": -7.9, "model_keeps_the_order": true, "magnon_bandwidth_meV": 0.55, "fastest_magnon_speed_km_per_s": 0.35, "slowest_magnon_speed_km_per_s": 0.22, "mean_spins_with_what_they_induce_μB": {"Eu": 7.0}, "chief_couplings": [{"pair": "Eu–Eu", "distance_Å": 6.05, "neighbours": 4, "spins": "opposed", "J_meV": -0.22}, {"pair": "Eu–Eu", "distance_Å": 6.09, "neighbours": 2, "spins": "opposed", "J_meV": -0.39}, {"pair": "Eu–Eu", "distance_Å": 6.17, "neighbours": 2, "spins": "opposed", "J_meV": -0.14}, {"pair": "Eu–Eu", "distance_Å": 9.26, "neighbours": 2, "spins": "parallel", "J_meV": -0.03}, {"pair": "Eu–Eu", "distance_Å": 9.47, "neighbours": 2, "spins": "parallel", "J_meV": -0.04}]}, "structure": {"cell": {"a": 7.789, "b": 9.256, "c": 6.094, "beta": 129.03}, "sites": [["Li", "4b", 0, 0.2418, 0], ["Eu", "2a", 0.4911, 0, 0.5083], ["Ge", "2a", 0.9741, 0, 0.4863], ["Se", "2a", 0.3461, 0, 0.8979], ["S", "2a", 0.9471, 0, 0.1012], ["S", "4b", 0.3159, 0.303, 0.4947]], "relaxed_in": "r²SCAN", "starting_structure": "a calculated one from the Open Quantum Materials Database"}, "ground_state": {"method": "r²SCAN", "program": "dft", "energy_above_hull_meV_per_atom": 4, "magnetic_order": "antiferromagnetic", "kind_of_order_is_decided_in_this_method": false}, "notes_on_the_results": {"notes": ["Europium's couplings are weak, so they can be sensitive to the PAW data, to the U, and to the orbitals on which that acts, which here are orthogonalised pseudo-atomic ones.", "In this calculation it is an insulator.", "All of one atom's couplings add up to: Eu +1.82 meV. In such a sum each counts as positive where it favours this order. The model fades them out between 7 and 14 Å, and each sum is of the faded ones, though the chief couplings are given whole. In the model, parallel spins lie 1.9 meV per spin above this order, with the structure held.", "In the model this order is stable against every small turn, so no spiral, canting or other order lies lower.", "The response is on a k-mesh of 75 points, with a smearing of 0.05 eV.", "The remaining notes are on the crystal's structure and ground state.", "The magnetic order is undecided, since the lowest states are too close to rank with confidence."]}, "run_times": {"this_property": ["r²SCAN+U single point (16 atoms, 45 k-points, spin-polarised, light settings): 30 s on 4 vCPUs (Intel Xeon).", "r²SCAN+U single point with exchange couplings (16 atoms, 75 k-points, spin-polarised): 3.1 min on 16 vCPUs (Intel Xeon).", "UppASD, classical Heisenberg Monte Carlo temperature scan with the model's ground state and spin waves (2 spins and 62 couplings per cell, supercells of some thousands of spins): 76 s on 2 vCPUs (AMD EPYC).", "Together these used 55 vCPU-minutes."]}}